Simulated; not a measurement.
{"formula": "Cs2KSb2", "space_group": "C2/c", "property": "magnetic ground state among collinear orders", "method": {"name": "r²SCAN+rVV10", "program": "dft", "known_error": "On metals with no moment on V to Ni or in an f shell in our tests, it told rightly whether a magnet has a net moment or is an antiferromagnet in 4 of 7, gave moments to 7 of 18 that have no magnetic order, and made weak magnets' moments several times too large. Its competing phases and elements may have used any of our builds. Put on one zero, their energies agreed within 0.13 meV per atom in nine of ten, but about one magnetic run in fifty ended in another state."}, "notes": ["The moments are spins alone, and a site's is that within a sphere whose radius is about 0.4 of its atom's shortest bond.", "The values with spin–orbit coupling rest on a further run, with no atom moved and the spins started along c. All the others leave it out."], "caution": "Some of these results are doubtful; see the notes after them.", "values": {"magnetic_order": "ferromagnetic", "kind_of_order_is_decided_in_this_method": false, "net_moment_μB_per_formula_unit": 1.0, "magnetisation_T": 0.049, "site_moments_μB": {"Cs": 0.03, "Sb": 0.15}, "spin_polarisation_at_fermi_level_percent": -99, "whole_band_gap_of_the_insulating_spin_eV": 0.93, "with_spin_orbit": {"sizes_of_spin_moments_μB": {"Sb": 0.14}, "net_spin_moment_μB_per_formula_unit": 0.9}, "without_it_on_the_same_k_points": {"sizes_of_spin_moments_μB": {"Sb": 0.15}, "net_spin_moment_μB_per_formula_unit": 1.0}, "list_of_orders": [{"order": "parallel spins", "energy_meV_per_magnetic_atom": 0}, {"order": "spins opposed in 1/3 of the Sb–Sb pairs at 5.82 Å (0.2 μB on only 3/4 of the Sb)", "energy_meV_per_magnetic_atom": 16.6}, {"order": "no moments", "energy_meV_per_magnetic_atom": 61}]}, "structure": {"cell": {"a": 12.815, "b": 7.279, "c": 10.511, "beta": 103.22}, "sites": [["Cs", "8f", 0.1528, 0.1683, 0.1445], ["K", "4e", 0, 0.6196, 0.25], ["Sb", "8f", 0.1516, 0.3282, 0.5022]], "relaxed_in": "r²SCAN+rVV10", "starting_structure": "a calculated one from the Alexandria database"}, "ground_state": {"method": "r²SCAN+rVV10", "program": "dft", "energy_above_hull_meV_per_atom": 72}, "notes_on_the_results": {"notes": ["By their coarse meshes of k-points, the list's energies can be several meV off.", "The polarisation is averaged over about 0.1 eV, and is negative since it favours the minority spin.", "The magnetic order is undecided, since a rougher run with opposed spins, which are slight within the atomic spheres, ended near or below parallel spins and wasn't followed up. The values are for the lowest of the other states. DFT often gives a metal weak moments that the real one lacks, so this one's may not be real.", "No state is clearly lower than this one, of those found from 11 collinear starts. The list's distances and energies, per Sb, are from rougher runs with fewer k-points, on the structure relaxed from parallel spins. With the two compared states relaxed and with the full k-points, the best other state lies 14.2 meV per Sb higher. One rougher run, whose opposed spins are slight within the atomic spheres, ended 1.0 meV per Sb below parallel spins, and isn't counted among the other states. So parallel spins may lead by less or not at all.", "It is a half-metal, with its gap in the majority spin.", "Spin–orbit coupling takes the ground state's density of states at the Fermi level from 0.28 to 0.34 per eV per atom."]}}